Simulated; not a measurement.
{"property": "XPS core-level shifts at a defect", "host": "4H-SiC", "formula": "SiC", "space_group": "P6_3mc", "defect": "Cl on a site of C next to P on a site of C", "symbol": "Cl_C–P_C(0)", "charge": 0, "series": ["Core-level shifts of Cl in 4H-SiC", "Core-level shifts of P in 4H-SiC", "Core-level shifts of the host's atoms around a guest on a site of C next to P on a site of C in 4H-SiC"], "method": "Every value is calculated by DFT, and not measured, in the plane-wave PAW program VASP 6.6.1. The cell has 160 sites, on a lattice from r²SCAN in our DFT code, with one mean-value k-point, a cutoff of 410 eV and the PAW files C, Cl_GW, P_GW and Si_GW. The start is the lowest state of this charge in an earlier search of many sites, shapes and spins, in r²SCAN and HSE06. Its relaxation is in the meta-GGA r²SCAN, as a closed shell. That state's bonds, charges and core levels are used to choose at most three atoms, within 5.5 Å of the defect. On that structure, r²SCAN, the screened hybrid HSE06 and the GGA PBEsol give each one's binding energy as the difference of two total energies (ΔSCF), without and with a whole core hole. Its electron leaves the cell, the valence electrons relax, and the atoms and the other core electrons are held. The hole has no spin, and there is no spin–orbit coupling. Such an energy holds a constant of the PAW file, so only its shift is given, from a reference in the same supercell. Our own code aligns each cell with the perfect one by its far atoms' core levels, and takes out the potential of a charged defect's images, as Kumagai and Oba's point charges (Phys. Rev. B 89, 195205) in the crystal's calculated static permittivity. Bader charges are from critic2, with the smooth valence density summed in the whole density's basins, so they can differ from all-electron ones. The warm-ups start from neutral atoms' density, which in a charged cell draws a harmless warning from VASP's mixer (BRMIX).", "definitions": "A positive shift is to a higher binding energy. It's that between two peaks of one sample, with one Fermi level, in the limit of few defects. A defect that moves the Fermi level also moves all the peaks together, which isn't counted. A charged defect's own potential is counted, with no screening by free carriers or by a nearby defect of the other sign. The initial-state part is from the Kohn–Sham core level in the ground state, and the screening part is the rest, which is negative where the electrons screen the hole better than at the reference. The final state is the one that an SCF with a closed shell reached, and there are no satellites, widths or intensities. Few atoms lie beside a dilute defect, so a shift doesn't show that its peak could be seen. A small v is a vacancy.", "lab_check": "This method missed its lab check, whose mark was a mean miss of 25%. On 36 shifts of a host's atom with one or two known bonds changed, r²SCAN's mean miss was 0.63 eV, or 56% of the measured shifts' mean size (59% in HSE06 and 52% in PBEsol). Of the 34 that were measured at 0.3 eV or more, it gave 33 the right sign and 1 almost no shift, but it gave the smaller shift of Si–H in silicon the wrong sign. All are lines of O, C, Si, Ge or As, so no metal's line was checked, and none was measured at a lone defect in a bulk crystal. They are of the same bond at a surface, at an interface or in a film, where its strain, screening and charge differ. Our shift was too large in 13 of the 14 where our defect was charged (mostly O–H), and too small in 15 of the 22 where it was neutral. On 6 shifts between two forms of a guest, mostly in heavily doped or implanted samples, r²SCAN's mean miss was 2.55 eV (89%), with every sign right. Most of that miss is from two shifts in SiO₂ between forms of opposite charge, which it made about 2.5 times too large.", "known_error": "In our tests in r²SCAN, a cell about twice as large moved 35 shifts at 16 charged defects by a mean 0.02 eV (1.5% of their mean size) and at most 0.08, and 12 shifts at 6 neutral ones by a mean 0.04 eV (6%) and at most 0.15, at a deep defect in silicon. A cutoff of 600 eV with harder PAW files for the light elements moved 20 shifts by a mean 0.01 eV (0.7%). Like atoms' core levels in the perfect cells differ by up to 0.04 eV, and mostly by under 0.01, so a shift of under 0.1 eV means little. Searching 61 defects again, with three times the random moves, found a lower state at 7 of their 183 stable charges (4%).", "notes": ["In our tests on a few gas molecules, the frozen core of this PAW file for P made P 2p shifts about 8% larger than all-electron ΔSCF's in PySCF.", "In our tests on a few gas molecules, the frozen core of this PAW file for Si made Si 2p shifts about 10% larger than all-electron ΔSCF's in PySCF with bonds to F or Cl, and about 20% with bonds to O."], "lines": [{"line": "Cl 2p", "atom": "Cl1", "which": "the defect's own Cl", "neighbours_in_r²SCAN": "4 Si at 2.18 to 2.70 Å", "Bader_charge_in_r²SCAN_e": -0.88, "against": "the line of Cl_C(+3) in the same crystal", "shift_eV": {"r²SCAN": -2.15, "HSE06": -2.18, "PBEsol": -2.07}, "agreement_between_methods": "The three methods agree on the sign. They span 0.11 eV, or 5% of their mean size.", "parts_in_r²SCAN_eV": {"initial_state": -2.26, "screening": 0.11}, "alignment_and_images_included_in_r²SCAN_eV": -0.9, "reference_sites_in_r²SCAN": [{"neighbours": "4 Si at 2.28 to 2.38 Å", "Bader_charge_e": -0.92}]}, {"line": "P 2p", "atom": "P2", "which": "the defect's own P", "neighbours_in_r²SCAN": "4 Si at 2.10 to 2.15 Å", "Bader_charge_in_r²SCAN_e": -2.11, "against": "the line of P_Si(+1) in the same crystal", "shift_eV": {"r²SCAN": -3.55, "HSE06": -3.63, "PBEsol": -3.31}, "agreement_between_methods": "The three methods agree on the sign. They span 0.32 eV, or 9% of their mean size.", "parts_in_r²SCAN_eV": {"initial_state": -3.4, "screening": -0.15}, "alignment_and_images_included_in_r²SCAN_eV": -0.17, "reference_sites_in_r²SCAN": [{"neighbours": "4 C at 1.82 Å", "Bader_charge_e": 2.33}]}, {"line": "Si 2p", "atom": "Si3", "which": "the Si whose bonds the defect changes most, or one of several such, which is on or near a site of its own, 2.1 Å from the nearest part of the defect", "neighbours_in_r²SCAN": "2 C at 1.81 Å, 1 P at 2.10 Å and 2 Si at 2.42 to 2.43 Å", "Bader_charge_in_r²SCAN_e": 1.83, "against": "the line of Si on the same kind of site in the perfect crystal", "shift_eV": {"r²SCAN": -1.24, "HSE06": -1.28, "PBEsol": -1.07}, "shift_from_the_mean_line_of_all_its_sites_eV": {"r²SCAN": -1.22, "HSE06": -1.26, "PBEsol": -1.05}, "agreement_between_methods": "The three methods agree on the sign. They span 0.21 eV, or 18% of their mean size.", "parts_in_r²SCAN_eV": {"initial_state": -0.77, "screening": -0.47}, "alignment_and_images_included_in_r²SCAN_eV": 0.17, "reference_sites_in_r²SCAN": [{"share": 0.5, "neighbours": "4 C at 1.88 to 1.89 Å", "Bader_charge_e": 2.74, "shift_from_the_mean_eV": -0.02}, {"is_this_atom's": true, "share": 0.5, "neighbours": "4 C at 1.89 to 1.90 Å", "Bader_charge_e": 2.73, "shift_from_the_mean_eV": 0.02}]}], "structure_in_r²SCAN": {"shape": "One Cl lies on a 4-fold site of C, with 4 Si at 2.18 to 2.70 Å. One P lies on a 4-fold site of C, with 4 Si at 2.10 to 2.15 Å. Those two atoms are 3.12 Å apart. Of the host's other atoms, these have drawn together: Si–Si from 3.08 to 2.50 Å, Si–Si from 3.08 to 2.47 Å, Si–Si from 3.08 to 2.51 Å, Si–Si from 3.08 to 2.42 Å and Si–Si from 3.08 to 2.43 Å. The site of C that holds Cl is of kind 1 of 2, which has 4 Si at 1.88 to 1.90 Å in the perfect crystal. The site of C that holds P is of kind 2 of 2, which has 4 Si at 1.89 Å in the perfect crystal.", "largest_force_eV_per_Å": 0.02, "triplet_above_the_closed_shell_at_this_structure_and_k_point_eV": 0.83, "nearest_and_most_shifted_atoms": {"columns": "atom, x, y and z (Å from the defect's middle), Bader charge (e), and initial-state shift (eV; C 1s, Cl 2p, P 2p and Si 2p) from its own site in the perfect crystal, or for one of the defect's own atoms from its reference", "rows": ["Cl1 0.806 0.463 1.251 -0.88 -2.26", "P2 -0.806 -0.463 -1.251 -2.11 -3.40", "Si3 1.004 0.582 -1.438 +1.83 -0.77", "Si4 -2.517 0.589 -0.568 +2.69 +0.06", "Si5 -0.748 -2.470 -0.566 +2.69 +0.07", "Si6 -0.706 -0.404 -3.401 +2.66 +0.03", "Si7 0.805 2.522 1.961 +2.73 +0.97", "Si8 2.591 -0.563 1.965 +2.72 +0.95", "Si9 -1.361 -0.781 2.118 +1.92 -0.51", "C10 -2.317 -3.145 -1.299 -2.73 +0.14", "C11 -3.885 -0.431 -1.300 -2.73 +0.14", "C12 2.342 -2.221 1.240 -2.74 +0.42", "C13 2.359 -0.436 3.774 -2.75 +0.36", "C14 0.799 2.263 3.770 -2.75 +0.37", "C15 -0.756 3.140 1.238 -2.73 +0.42", "C16 2.359 3.155 1.232 -2.74 +0.38", "C17 3.915 0.468 1.239 -2.74 +0.39"]}, "references": {"Cl_C(+3)": "One Cl lies on a 4-fold site of C, with 4 Si at 2.28 to 2.38 Å. The site of C that holds Cl is of kind 2 of 2, which has 4 Si at 1.89 Å in the perfect crystal.", "P_Si(+1)": "One P lies on a 4-fold site of Si, with 4 C at 1.82 Å. The site of Si that holds P is of kind 1 of 2, which has 4 C at 1.88 to 1.89 Å in the perfect crystal."}, "primitive_cell_Å": ["3.0779 0.0000 0.0000", "-1.5390 2.6655 0.0000", "0.0000 0.0000 10.0772"], "supercell_matrix": [[0, 4, 0], [2, -1, -1], [-5, -2, 0]], "nearest_image_Å": 12.3}, "run_times": ["r²SCAN relaxation in VASP, with core levels and a triplet's single point, 3 runs (160 atoms): 224 to 410 s each on 16 vCPUs (AMD EPYC, Intel Xeon).", "r²SCAN relaxation of the perfect cell in VASP, with core levels and Bader charges (160 atoms): 369 s on 16 vCPUs (AMD EPYC).", "r²SCAN single point in VASP, and its Bader charges in critic2, 4 runs (160 atoms): 179 to 301 s each on 16 vCPUs (AMD EPYC).", "r²SCAN single points without a core hole and with each, in VASP, from a semilocal warm-up, 5 runs (160 atoms): 296 to 752 s each on 16 vCPUs (AMD EPYC, Intel Xeon).", "HSE06 single point without a core hole, in VASP, from a semilocal warm-up, 4 runs (160 atoms): 537 to 722 s each on 16 vCPUs (AMD EPYC, Intel Xeon).", "HSE06 single point with a core hole, in VASP, from a semilocal warm-up, 9 runs (160 atoms): 397 to 755 s each on 16 vCPUs (AMD EPYC, Intel Xeon).", "PBEsol single points without a core hole and with each, in VASP, from a semilocal warm-up, 5 runs (160 atoms): 153 to 252 s each on 16 vCPUs (AMD EPYC).", "PBEsol single point without a core hole, in VASP, from a semilocal warm-up (160 atoms): 72 s on 16 vCPUs (AMD EPYC)."]}